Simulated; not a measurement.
{"formula": "TiO2", "space_group": "P4_2/mnm", "property": "point defect", "of": {"defect": "interstitial Ti"}, "method": {"name": "HSE06 supercell at one k-point, with the atoms relaxed from where r²SCAN left them after a search in PBEsol, and corrected for its size, with r²SCAN's changes of energy in a larger supercell of 192 atoms", "program": "VASP 6.6.1, with our DFT code for the band gap and the permittivities, and pydefect 0.10.1 for the correction", "known_error": "This sort of defect wasn't checked systematically, but donors' levels deeper than 0.1 eV were 0.3 eV from measured ones on average, and anion vacancies' 0.5 eV; those tests had no larger supercell and no relaxation in the hybrid."}, "notes": ["Where Ti has a partly filled d or f shell, its levels are less sure, since its starting structures and spins are r²SCAN's, and a hybrid too can misplace such a shell.", "Each charge's spin was chosen in PBEsol, at a k-point that splits degenerate levels, so a higher one may be the true one. Only the nearest neighbours are listed, so longer bonds may be left out.", "The remaining notes are on the crystal's structure and ground state.", "A real form can lie above another if it is made at high pressure or temperature. DFT can also misrank two forms, as r²SCAN puts rutile above anatase, and hcp Co above bcc.", "The gap in r²SCAN is typically 20 to 30% too narrow, by our tests."], "caution": "Some of these results are doubtful; see the notes after them.", "structure": {"cell": {"a": 4.597, "c": 2.954}, "sites": [["Ti", "2a", 0, 0, 0], ["O", "4f", 0.3046, 0.3046, 0]], "relaxed_in": "r²SCAN", "starting_structure": "a measured one from the Crystallography Open Database"}, "values": {"host_band_gap_eV": 3.4, "stable_charges": [4, 3, 2, 1, 0], "further_charges_may_be_stable": true, "transition_levels": [{"charges": "+4/+3", "above_valence_band_eV": 2.95, "below_conduction_band_eV": 0.45}, {"charges": "+3/+2", "above_valence_band_eV": 3.15, "below_conduction_band_eV": 0.26}, {"charges": "+2/+1", "above_valence_band_eV": null, "below_conduction_band_eV": null}, {"charges": "+1/0", "above_valence_band_eV": null, "below_conduction_band_eV": null}], "capture_of_a_carrier": {"charge_before": 3, "captures": "hole", "zero_phonon_line_eV": 2.95, "relaxation_energy_eV": 0.76, "mean_phonon_energy_meV": 79, "huang_rhys_factor": 9.6, "classical_barrier_to_nonradiative_capture_eV": 1.59, "emission_peak_if_radiative_eV": 2.19, "emission_width_at_300_K_eV": 0.6}}, "ground_state": {"method": "r²SCAN", "program": "our DFT code", "energy_above_hull_meV_per_atom": 14, "magnetic_order": "none"}, "notes_on_the_results": {"notes": ["Charges from +4 to 0 were calculated, in a supercell of 78 atoms whose images lie 9.7 Å apart. There, at one mean-value k-point, away from Γ, VASP relaxed twelve defect structures with PBEsol, and then, with r²SCAN, the best at each charge that the defect held. A relaxation stops, often at its first step in the second functional, once it is predicted to gain under 4 meV more in the first or 8 meV in the second, and that gain is counted. One that runs out of steps may have up to 50 meV left. The size correction (after Kumagai and Oba) uses a static permittivity of over 200.", "VASP then relaxed the perfect cell and six of the defect's structures in HSE06, on the same lattice. The perfect cell's atoms moved by up to 0.01 Å, which gained 0.03 eV, and the defect's structures were given the same moves beforehand. The valence-band top is the perfect cell's highest level, moved by r²SCAN's step from its k-point to the true top. The gap of 3.40 eV is HSE06's by our DFT code on r²SCAN's structure, plus the 0.02 eV by which relaxing widened it at the cell's k-point.", "A carrier is widely spread in the hybrid. In so small a cell its exchange with itself and the size correction then make its level too deep, so that isn't settled.", "With r²SCAN, VASP also relaxed the states that are stable or nearly so in a larger supercell, of 192 atoms whose images lie 13.0 Å apart, and corrected them likewise. That changed their energies by +0.05 eV at +4, −0.01 eV at +3, −0.03 eV at +2 and −0.02 eV at +1. HSE06 wasn't run in that cell, and its energies at those charges are given the same changes.", "As the Fermi level rises through the gap, the defect's charge goes from +4 to +3, then +2, then +1, then 0. (+4/+3) lies 2.95 eV above the valence-band top and 0.45 eV below the conduction-band bottom. (+3/+2) lies 3.15 eV above the valence-band top and 0.26 eV below the conduction-band bottom. (+2/+1) isn't settled, and came out 3.32 eV above the valence-band top and 0.09 eV below the conduction-band bottom. (+1/0) isn't settled: at a charge of 0, a further electron may well be held like the one before it, but this method can't show by how much. It isn't known whether the defect can turn negative.", "Counting from the valence-band top, the study from r²SCAN's energies, in HSE06's gap of 3.38 eV on r²SCAN's structure, has (+4/+3) at 2.72 eV; (+3/+2) at 2.79 eV; (+2/+1) not settled; (+1/0) not settled. Not all of that study's levels are settled.", "At a charge of +4, it has 6 O at 1.85 to 2.00 Å. At a charge of +3, with one unpaired electron and 51% of the atoms' spin on one Ti, it has 6 O at 1.89 to 2.02 Å. At a charge of +2, it has 6 O at 1.91 to 2.04 Å. At a charge of +1, with one unpaired electron and 63% of the atoms' spin on seven Ti, it has 6 O at 1.93 to 2.04 Å.", "The defect's own relaxation in HSE06 gained 0.06 eV at +4, 0.04 eV at +3, 0.05 eV at +2, 0.05 eV at +1 and 0.06 eV at 0. At a charge of +1 a carrier has a wide orbital, which in so small a cell gains up to 0.16 eV too much by exchange with itself, so it may be bound that much less.", "At a charge of +3 the defect can capture a hole from the valence-band top, which frees 2.95 eV. The atoms then move, by 1.4 amu^½ Å in mass-weighted distance, and give 0.76 eV to phonons, so the emission peaks at 2.19 eV. Of that relaxation, 0.31 eV is the correction for the cell's size, mostly for the ions' polarisation beyond it. The motion and its forces are only those within the cell. By the forces that set off that motion, the phonons' mean energy is 79 meV, and so the Huang–Rhys factor is 9.6. That makes the band 0.57 eV wide at half its height in the cold, and 0.60 eV at 300 K. The two states' parabolas cross 1.6 eV up, which is the classical barrier to capture without light. Any error in HSE06's gap passes into these energies. Stiff modes rule the phonons' mean energy, so the Huang–Rhys factor is a lower bound. In our one test, HSE06 put the emission of C in GaN 0.6 eV too low.", "These further numbers aren't settled. By HSE06's own states, at +4, +3, +2, +1 and 0, (+1/0) lies 0.04 eV inside the conduction band. The energy of so spread an electron depends on the cell. At its one k-point, the perfect crystal's lowest empty level lies 0.12 eV above the conduction-band bottom, and the electron gains up to 0.16 eV by exchange with itself.", "The charge +3 is stable by only 0.10 eV, which is within this method's error, so it may not be stable at all. In such a compound of Ti, HSE06's gap may be too wide as well as too narrow, and the levels' depths err with it.", "The remaining notes are on the crystal's structure and ground state.", "The crystal lies 14 meV per atom above another structure of this formula, a measured one (COD 7206075) in space group I4_1/amd."]}, "run_times": {"this_property": ["Our DFT code, r²SCAN single point (6 atoms, 144 k-points): 5 s on 4 vCPUs (AMD EPYC).", "Our DFT code, HSE06 single point with band energies (6 atoms, 200 k-points, bands at 3 k-points): 17 s on 16 vCPUs (AMD EPYC).", "Our DFT code, r²SCAN single point with band energies (6 atoms, 490 k-points, bands at 4 k-points): 9 s on 4 vCPUs (Intel Xeon).", "Our DFT code, r²SCAN DFPT Γ-point phonons, permittivity and Born charges with their ground state (6 atoms, 216 k-points, 216-point k-mesh for the density and further k-points of its own for the field's response): 23 s on 4 vCPUs (AMD EPYC).", "Our DFT code, r²SCAN DFPT Γ-point phonons with their ground state (6 atoms, 882 k-points): 14 s on 16 vCPUs (AMD EPYC).", "pydefect, finite-size charge corrections, 31 runs: 2 to 8 s each on 4 vCPUs, summing to 92 s.", "Its runs, timed or not, include those on the perfect crystal, and the semilocal search for the defect's structures."]}}